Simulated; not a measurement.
{"formula": "Ba3SiS5", "space_group": "Pnma", "property": "surface energy and band edges", "of": {"face": "(1 0 0)", "termination": "Ba, with S at 0.33 Å and 2 S at 0.93 Å beneath it as cut"}, "method": {"name": "r²SCAN+rVV10 on a slab, with HSE06 for the band edges that are marked so", "program": "dft", "known_error": "In our tests on ten faces, ionisation energies were on average 0.4 eV off in HSE06 and 0.8 in r²SCAN, and up to 1.1 and 1.7 too low (MgO), and seven faces' affinities 0.3 and 0.4 eV off on average, and up to 0.9 and 1.2; the surface energy is untested."}, "notes": ["Those differ slightly, which adds to the error of any difference between the runs, and can by itself fail a check.", "The band edges are the crystal's own, and leave out the face's states in the gap.", "The cut isn't flat, but goes round some atoms.", "The cut breaks 19.8 Ba–S (3.07 to 3.51 Å) bonds per nm², for the two new faces together.", "The slab is bare and stoichiometric. A learned potential (PET-OMat) chose its cut and starting positions, from which r²SCAN+rVV10 relaxed it, with its middle held. A reconstruction may have been missed.", "The remaining notes are on the crystal's structure and ground state.", "The gap in r²SCAN+rVV10 is typically 20 to 30% too narrow, by our tests."], "structure": {"cell": {"a": 11.941, "b": 9.478, "c": 8.545}, "sites": [["Ba", "4c", 0.0225, 0.25, 0.1128], ["Ba", "8d", 0.1815, 0.0193, 0.5763], ["Si", "4c", 0.4024, 0.25, 0.8062], ["S", "4c", 0.2266, 0.25, 0.8497], ["S", "4c", 0.2664, 0.25, 0.3178], ["S", "4c", 0.4946, 0.25, 0.0161], ["S", "8d", 0.0554, 0.5644, 0.1851]], "relaxed_in": "r²SCAN+rVV10", "starting_structure": "a measured one from the Crystallography Open Database", "slab": {"atoms": 72, "thickness_A": 23.9, "surface_cell": {"a": 8.54, "b": 9.48, "gamma": 90.0}}}, "values": {"surface_energy_J_per_m2": 0.66, "ionisation_energy_eV": 4.41, "electron_affinity_eV": 1.19, "ionisation_energy_hse06_eV": 4.78, "electron_affinity_hse06_eV": 0.96, "gap_at_face_eV": 2.69, "empty_surface_states_below_conduction_bottom_eV": 0.52, "tensile_surface_stress_averaged_over_directions_N_per_m": 0.7, "outer_atoms_move_out_from_slab_middle_A": {"Ba": -0.35}}, "ground_state": {"method": "r²SCAN+rVV10", "program": "dft", "energy_above_hull_meV_per_atom": 0, "magnetic_order": "none"}, "run_times": {"this_property": ["The learned potential PET-OMat, first guess at the structure, which DFT may not use (36 atoms): 8 s on 4 vCPUs (Intel Xeon).", "The learned potential PET-OMat, screening and relaxations of candidate slabs, 3 runs (at most 128 atoms): from 63 s (1 face) to 9.3 min (12 faces) on 16 vCPUs (AMD EPYC), summing to 12 min.", "r²SCAN+rVV10 relaxation in a fixed cell, 6 runs (4 k-points, cell with vacuum): from 20 s (36 atoms, 4 steps) to 98 s (108 atoms, 6 steps) on 16 vCPUs (AMD EPYC), summing to 6.4 min.", "r²SCAN+rVV10 single point, 12 runs: from 11 s (36 atoms, 3×3×3 k-mesh) to 80 s (108 atoms, 4 k-points, cell with vacuum) on 16 vCPUs, summing to 6.8 min.", "r²SCAN+rVV10 single point with band energies, 3 runs (cell with vacuum): from 83 s (72 atoms, 9 k-points, bands at 14 k-points) to 2.9 min (108 atoms, 4 k-points, bands at 12 k-points) on 16 vCPUs (AMD EPYC), summing to 6.9 min.", "r²SCAN+rVV10 single point with band energies (36 atoms, 8 k-points, bands at 1 k-point): 29 s on 4 vCPUs (AMD EPYC).", "HSE06 single point (36 atoms, 8 k-points): 20 s on 32 vCPUs (AMD EPYC).", "HSE06 single point, 2 runs (72 atoms, cell with vacuum): 22 min (4 k-points) and 36 min (2 k-points) on 32 vCPUs (AMD EPYC).", "HSE06 single point (36 atoms, 4 k-points, cell with vacuum): 8.5 min on 16 vCPUs (AMD EPYC).", "Together these used 42 vCPU-hours.", "These runs were for 3 cuts of its faces together."]}}